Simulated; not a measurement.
{"formula": "Ba3In2O6", "space_group": "I4/mmm", "property": "Raman spectrum", "method": {"name": "harmonic modes at Γ, from force constants, Born charges and Raman tensors by perturbation theory in r²SCAN, with Placzek's formula for a powder's areas at 532 nm and 300 K, off resonance", "program": "The DFT code, with our own scripts for the modes, their symmetries and their areas", "known_error": "In our tests on 40 insulators, half of 110 measured Raman lines were met within 1.4%, and nine in ten within 7%; the line of largest area was the one that is measured strongest in 8 of 10 crystals (whose spectra we took from memory), and no efficiency was set against a measured one."}, "notes": ["Strongest means of largest area. Widths aren't calculated, and a narrow line may stand taller.", "The remaining notes are on the crystal's structure and ground state.", "The gap of an oxide of Zn, Cd, In or tetravalent Sn in r²SCAN is often half the real one."], "caution": "Some of these results are doubtful; see the notes after them.", "values": {"lines_allowed_by_symmetry": 10, "strongest_line_cm-1": 559, "strongest_line_percent_of_area": 45, "strongest_line_efficiency_1e-9_per_cm_per_sr": 210, "total_efficiency_1e-9_per_cm_per_sr": 470, "lines": [{"frequency_cm-1": 60, "symmetry": "Eg", "area_percent_of_strongest": 14, "kinetic_energy_and_motion": "Ba 71%, In 25%"}, {"frequency_cm-1": 101, "symmetry": "Eg", "area_percent_of_strongest": 5, "kinetic_energy_and_motion": "In 44%, O 33%, Ba 23%"}, {"frequency_cm-1": 127, "symmetry": "A1g", "area_percent_of_strongest": 40, "kinetic_energy_and_motion": "In 84%"}, {"frequency_cm-1": 138, "symmetry": "A1g", "area_percent_of_strongest": 6, "kinetic_energy_and_motion": "Ba 96%"}, {"frequency_cm-1": 177, "symmetry": "Eg", "area_percent_of_strongest": 1, "kinetic_energy_and_motion": "O 78%, In 15%"}, {"frequency_cm-1": 207, "symmetry": "B1g", "area_percent_of_strongest": 2, "kinetic_energy_and_motion": "O 100%"}, {"frequency_cm-1": 255, "symmetry": "Eg", "area_percent_of_strongest": 2, "kinetic_energy_and_motion": "O 91%"}, {"frequency_cm-1": 376, "symmetry": "A1g", "area_percent_of_strongest": 47, "kinetic_energy_and_motion": "O 95%"}, {"frequency_cm-1": 532, "symmetry": "Eg", "area_percent_of_strongest": 4, "kinetic_energy_and_motion": "O 94%; stretches In–O"}, {"frequency_cm-1": 559, "symmetry": "A1g", "area_percent_of_strongest": 100, "kinetic_energy_and_motion": "O 92%; stretches In–O"}], "optical_modes_by_where_symmetry_allows_them": {"Raman": "4A1g + B1g + 5Eg", "infrared": "4A2u + 5Eu", "neither Raman nor infrared": "B2u"}, "mean_electronic_permittivity": 4.25}, "structure": {"cell": {"a": 4.203, "c": 21.652}, "sites": [["Ba", "2a", 0, 0, 0], ["Ba", "4e", 0, 0, 0.1831], ["In", "4e", 0, 0, 0.3977], ["O", "4e", 0, 0, 0.3016], ["O", "8g", 0, 0.5, 0.084]], "relaxed_in": "r²SCAN", "starting_structure": "a measured one from the Crystallography Open Database"}, "ground_state": {"method": "r²SCAN", "program": "dft", "energy_above_hull_meV_per_atom": 0, "magnetic_order": "none"}, "notes_on_the_results": {"notes": ["With a least direct gap of only 1.96 eV in r²SCAN, the Raman strengths are rough, and in our test a gap of 1.2 eV gave ZnO the wrong strongest line. They grow fast as a gap narrows, so any error in the gap shows in them, and a laser of 2.33 eV that is near the real gap, or above it, gives other strengths, by resonance.", "A separate calculation of its harmonic spectrum, by frozen waves, found no imaginary mode at its own wavevectors."]}, "run_times": {"this_property": ["r²SCAN DFPT Γ-point phonons, permittivity and Born charges with their ground state (11 atoms, 100 k-points, 240-point k-mesh for the field's response in a reduced basis): 2.9 min on 16 vCPUs (AMD EPYC).", "r²SCAN DFPT Raman tensors and χ⁽²⁾ with their ground state (11 atoms, 64 k-points, 720-point non-uniform k-mesh for the field's response in a reduced basis): 66 min on 16 vCPUs (AMD EPYC).", "Together these used 18 vCPU-hours."]}}